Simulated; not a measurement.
{"material": "amorphous Si₈₄Zr₁₆ oxynitride with 7% N", "family": "silicate glasses and oxynitrides", "design": {"base": "Si", "second": "Zr", "second_percent": 16, "third": null, "third_percent": 0, "fourth": null, "fourth_percent": 0, "nitrogen": 7}, "nominal_atomic_percent": {"N": 4.61, "O": 61.29, "Si": 28.65, "Zr": 5.46}, "method": "One cell of this glass, which learned potentials quenched from the melt and DFT then relaxed. One cell's values scatter about the glass's. Springs kept the hot anions from pairing. So fast a quench leaves more disorder than a real glass has, and the composition may really crystallise or unmix. VASP then calculated the cells in r²SCAN+rVV10 at one k-point, without spin. A cell counts as relaxed if no force is over 0.15 eV/Å. A learned potential proposes how the ions follow a strain or a field, and directions in which it slides are pinned. That can leave one cell's modulus a fifth too high. The moduli are Voigt's averages, an upper bound. Neighbours are counted within 1.32 times the cation's usual distance to its three nearest anions, and their means are over the cations. The mean bond length averages each kind of bond's median. The formation energy is from the elements' crystals and molecules, whose runs had their own cutoff and k-meshes, with no correction. The electrons' responses are plain r²SCAN's. The spectrum is of independent electrons on a finer mesh, with the empty bands raised by HSE06's shift. Tauc's line is fitted where α is 30,000 to 200,000 per cm, and no gap is given where it ends well below the cells' lowest transitions. The index is at 633 nm, from ε∞ in a finite field, with that spectrum's dispersion.", "check_against_measurements": {"summary": "Against measurements on dense films and bulk glasses of oxides and oxynitrides, this method's mean error, and its root-mean-square error in a change, were: density 1% low and 5% (45 cases); Young's modulus 18% low and 21% (29 cases); index 1% high and 3% (34 cases); dielectric constant κ 3% low and 37% (76 cases); Tauc gap 13% low and 23% (31 cases, and 1 with no value). Over amorphous materials of all sorts, they were 1% high and 2% for 50 bond lengths, and 1% high and 13% for 53 coordination numbers. No formation energy or thermal conductivity was compared.", "properties": {"density": {"bar": "met", "least_change_taken_as_resolved": "12%"}, "Young's modulus": {"bar": "missed, with an error in a change of 21% (23% among films), against a bar of 11% and 64% for predicting no change", "least_change_taken_as_resolved": "26%"}, "refractive index": {"bar": "missed, with an error in a change of 4.1% among films, against a bar of 3.5% and 19% for predicting no change", "least_change_taken_as_resolved": "7%"}, "dielectric constant κ": {"bar": "missed, with an error in a change of 37% (45% among films), against a bar of 15% and 90% for predicting no change", "least_change_taken_as_resolved": "57%"}, "Tauc gap": {"bar": "missed, with an error in a change of 23%, against a bar of 9% and 39% for predicting no change", "least_change_taken_as_resolved": "26%"}, "mean bond length": {"bar": "missed, with an error in a change of 2.7% among films, against a bar of 2% and 22% for predicting no change", "least_change_taken_as_resolved": "4%"}, "mean coordination number": {"bar": "missed, with an error in a change of 13% (15% among films), against a bar of 10% and 69% for predicting no change", "least_change_taken_as_resolved": "17%"}}}, "atoms_in_the_cell": {"N": 4, "O": 62, "Si": 28, "Zr": 6}, "density_g_per_cm3": 2.606, "youngs_modulus_gpa": 62.1, "mean_coordination": 4.206, "mean_bond_length_angstrom": 1.712, "formation_energy_ev_per_atom": -2.918, "bulk_modulus_gpa": 38.494, "shear_modulus_gpa": 25.221, "failures": [], "structure_from_the_learned_potential": {"cubic_cell_side_angstrom": 11.515, "positions_angstrom": {"N": [[3.897, 5.797, 4.599], [2.283, 8.18, 4.73], [8.463, 10.93, 2.4], [4.419, 5.581, 8.037]], "O": [[1.469, 4.245, 0.121], [6.391, 7.633, 8.116], [0.288, 1.987, 5.159], [11.327, 7.465, 5.656], [6.387, 0.114, 0.611], [3.663, 10.548, 7.351], [4.149, 7.374, 11.295], [1.272, 11.173, 8.15], [6.22, 4.25, 3.976], [11.059, 6.205, 7.901], [7.468, 8.878, 10.064], [1.563, 10.988, 5.497], [2.395, 2.104, 10.239], [9.37, 0.945, 4.682], [10.842, 10.163, 6.682], [1.997, 6.272, 6.769], [4.074, 5.654, 1.843], [4.4, 0.541, 9.342], [8.184, 0.599, 7.227], [8.82, 3.333, 6.64], [7.705, 5.68, 2.508], [10.924, 4.891, 10.125], [1.78, 6.204, 2.958], [7.959, 11.475, 9.788], [0.195, 1.959, 0.196], [4.703, 1.888, 2.622], [11.293, 4.752, 5.687], [4.849, 3.719, 6.118], [0.657, 8.728, 2.878], [9.547, 7.154, 9.788], [8.243, 8.181, 2.704], [2.845, 3.736, 3.26], [4.917, 2.543, 10.987], [1.886, 5.219, 9.305], [7.258, 3.154, 1.794], [9.481, 0.768, 0.263], [0.716, 6.881, 11.188], [4.057, 2.958, 8.503], [8.921, 3.751, 3.755], [10.018, 10.036, 4.106], [8.624, 2.417, 9.078], [8.742, 5.018, 8.62], [10.321, 0.342, 8.663], [2.849, 7.595, 8.979], [11.273, 9.407, 9.275], [6.186, 5.97, 6.038], [4.26, 7.704, 6.515], [4.417, 9.482, 9.766], [3.279, 8.17, 2.129], [7.898, 6.984, 0.325], [0.15, 10.777, 0.426], [9.491, 9.075, 0.064], [6.552, 3.779, 8.115], [5.853, 7.565, 1.837], [2.52, 2.087, 1.28], [10.915, 0.759, 2.472], [2.172, 9.183, 11.01], [7.592, 9.757, 4.804], [8.408, 9.274, 7.558], [2.56, 1.376, 6.473], [6.114, 10.288, 8.124], [2.434, 1.219, 3.748]], "Si": [[4.345, 7.198, 1.372], [1.637, 1.184, 5.121], [2.342, 11.358, 6.985], [3.123, 5.3, 3.126], [10.988, 0.662, 0.807], [8.753, 0.836, 8.733], [7.399, 7.085, 1.857], [7.549, 4.16, 3.01], [0.174, 6.1, 6.431], [5.401, 6.774, 7.224], [5.321, 4.911, 5.118], [11.263, 10.618, 8.228], [3.144, 7.033, 5.554], [8.383, 9.601, 3.417], [3.359, 8.404, 10.306], [10.055, 5.784, 9.099], [9.692, 0.135, 3.318], [3.955, 2.024, 9.807], [1.994, 7.838, 3.073], [1.638, 2.628, 0.055], [8.613, 7.963, 10.793], [4.64, 10.625, 8.666], [4.997, 3.963, 7.721], [7.11, 9.058, 8.459], [8.162, 3.61, 8.089], [3.153, 2.237, 2.735], [0.884, 5.384, 10.632], [2.813, 6.113, 8.365]], "Zr": [[8.832, 10.629, 6.145], [8.154, 10.869, 0.168], [0.218, 8.955, 11.13], [5.898, 1.915, 1.066], [0.401, 9.176, 4.908], [10.083, 3.101, 5.191]]}}, "structure_relaxed_by_dft": {"cubic_cell_side_angstrom": 11.492, "positions_angstrom": {"N": [[3.884, 5.79, 4.57], [2.269, 8.171, 4.699], [8.442, 10.935, 2.4], [4.414, 5.584, 8.015]], "O": [[1.498, 4.236, 0.133], [6.4, 7.621, 8.08], [0.293, 1.964, 5.156], [11.3, 7.455, 5.649], [6.358, 0.087, 0.611], [3.659, 10.505, 7.345], [4.12, 7.333, 11.244], [1.274, 11.144, 8.153], [6.194, 4.231, 3.947], [11.051, 6.178, 7.889], [7.451, 8.848, 10.05], [1.566, 10.956, 5.501], [2.388, 2.087, 10.213], [9.359, 0.945, 4.697], [10.83, 10.144, 6.675], [1.991, 6.273, 6.75], [4.039, 5.609, 1.813], [4.405, 0.545, 9.316], [8.15, 0.614, 7.214], [8.824, 3.338, 6.642], [7.71, 5.677, 2.53], [10.918, 4.882, 10.119], [1.753, 6.185, 2.949], [7.932, 11.437, 9.772], [0.186, 1.971, 0.179], [4.704, 1.896, 2.621], [11.291, 4.739, 5.661], [4.83, 3.71, 6.097], [0.64, 8.715, 2.847], [9.552, 7.151, 9.77], [8.206, 8.189, 2.676], [2.812, 3.712, 3.254], [4.903, 2.547, 10.97], [1.896, 5.223, 9.292], [7.254, 3.156, 1.766], [9.436, 0.797, 0.259], [0.74, 6.869, 11.192], [4.045, 2.959, 8.482], [8.896, 3.724, 3.755], [9.997, 10.024, 4.086], [8.598, 2.416, 9.078], [8.723, 5.017, 8.627], [10.293, 0.342, 8.649], [2.826, 7.613, 8.936], [11.241, 9.385, 9.287], [6.175, 5.956, 6.01], [4.259, 7.701, 6.487], [4.422, 9.465, 9.758], [3.262, 8.132, 2.099], [7.883, 6.947, 0.321], [0.128, 10.769, 0.445], [9.465, 9.049, 0.09], [6.539, 3.777, 8.089], [5.828, 7.517, 1.817], [2.505, 2.048, 1.279], [10.884, 0.799, 2.47], [2.165, 9.184, 10.994], [7.587, 9.741, 4.808], [8.432, 9.267, 7.567], [2.562, 1.371, 6.478], [6.115, 10.266, 8.1], [2.445, 1.188, 3.749]], "Si": [[4.323, 7.153, 1.344], [1.646, 1.17, 5.121], [2.345, 11.328, 6.988], [3.095, 5.276, 3.11], [10.945, 0.686, 0.803], [8.723, 0.836, 8.723], [7.381, 7.063, 1.851], [7.533, 4.15, 3.0], [0.184, 6.087, 6.417], [5.398, 6.769, 7.196], [5.303, 4.9, 5.092], [11.238, 10.589, 8.229], [3.141, 7.034, 5.524], [8.36, 9.599, 3.406], [3.343, 8.396, 10.277], [10.048, 5.771, 9.091], [9.67, 0.158, 3.315], [3.949, 2.024, 9.781], [1.978, 7.822, 3.049], [1.64, 2.617, 0.053], [8.6, 7.936, 10.776], [4.645, 10.601, 8.65], [4.984, 3.963, 7.698], [7.117, 9.042, 8.442], [8.147, 3.611, 8.084], [3.144, 2.217, 2.731], [0.904, 5.374, 10.624], [2.81, 6.118, 8.341]], "Zr": [[8.82, 10.624, 6.141], [8.137, 10.842, 0.18], [0.217, 8.937, 11.154], [5.894, 1.903, 1.061], [0.389, 9.164, 4.889], [10.075, 3.093, 5.183]]}}, "run_times": ["melt and quench on the learned potential PET-MAD-S 1.6 (with VASP's single points, to correct its pressure), 6 runs (97 to 105 atoms): 2,674 to 5,400 s each on 4 vCPUs (AMD EPYC, Intel Xeon).", "r²SCAN+rVV10 relaxation in VASP, 6 runs (97 to 105 atoms): 211 to 771 s each on 16 vCPUs (AMD EPYC, Intel Xeon).", "r²SCAN response to a field in VASP, 4 runs (97 to 102 atoms): 866 to 2,242 s each on 16 vCPUs (AMD EPYC).", "r²SCAN response to a field in VASP (again, by damped steps, as the Born charges had missed their sum rule), 3 runs (97 atoms): 1,532 to 2,454 s each on 16 vCPUs (AMD EPYC, Intel Xeon).", "r²SCAN+rVV10 force constants in VASP, 4 runs (97 to 102 atoms): 476 to 696 s each on 16 vCPUs (AMD EPYC).", "r²SCAN+rVV10 elastic constants in VASP, 6 runs (97 to 105 atoms): 526 to 1,391 s each on 16 vCPUs (AMD EPYC, Intel Xeon).", "HSE06 levels in VASP, 4 runs (97 to 102 atoms): 143 to 229 s each on 16 vCPUs (AMD EPYC, Intel Xeon).", "r²SCAN optical spectrum in VASP, 4 runs (97 to 102 atoms): 311 to 644 s each on 16 vCPUs (AMD EPYC)."]}